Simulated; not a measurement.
{"subject": "Segregation of Sn in place of Si to the (131) twin boundary of TiSi2 (C54)", "series": ["Guests in place of Si at the (131) twin boundary of TiSi2 (C54), in which the guest changes", "Sn in place of Si at the grain boundaries of TiSi2 (C54), in which the boundary changes"], "method": "Plane-wave PAW r²SCAN, at a cutoff of 360 eV, with no spin–orbit coupling, zero-point energy or entropy. The periodic cell has 144 sites and one guest for every 0.73 nm² of the boundary, 8.3 Å from its images. Its size is fixed, and its second boundary, whose atoms are held, is 13.7 Å away. The learned potential PET-MAD proposed forms at the boundary from 75 starts. r²SCAN relaxed 10 of those forms, mostly the likeliest to be lowest. The perfect crystal, in a cell of 96 sites, was searched likewise. Throughout, the perfect crystal included, the guest replaces one Si atom. It may prefer another sort of site, which isn't compared here. A guest beside a vacancy wasn't tried, and a large one may lie lower there. Relaxations ran to 0.015 eV/Å, looser than the program's default, on 5 k-points with a Gaussian smearing of 0.25 eV. Each energy is a single point on 27 k-points, at a smearing of 0.15 eV, with a search for lower electronic states, extrapolated to no smearing. In those the program solves a few k-points and interpolates to the rest, which isn't its default, and the search's trials take a coarser mesh. The other cells' meshes are about as dense. The other methods are such single points on r²SCAN's lowest structures, scaled to their own volume of TiSi2: PBEsol (330 eV, lengths × 0.996) and RPBE (330 eV, lengths × 1.0114). Neighbours are an element's atoms up to 1.25 times as far as its nearest. A segregation energy is a form's energy less that of the guest's lowest form in the perfect crystal, so a negative one means that the boundary binds it. Whether the guest would dissolve or precipitate isn't tested.", "known_errors": "In our tests on 6 cases in conducting compounds, twice the area moved the lowest segregation energy by 0.03 eV on average (3% of the mean size, and at most 0.05 eV), and the change in the work of separation by 0.02 eV on average (2% of the mean size, and at most 0.03 eV). Harder searches on other potentials found a form over 0.05 eV lower, in the bulk or at the boundary, in 1 of 20 random cases, and on the faces in 1 of 20. The wider cells were of NiAl, RuAl and TiN, the searches were in those, ZrN and TaN, and neither had a silicide or an antisite.", "lab_check": "Too few measurements could be compared to pass or fail our segregation energies in conducting compounds. Against the only one, a loosely measured free energy in NiAl, r²SCAN bound the guest too strongly, by 438% of the measured size.", "clean_boundary": {"method": "r²SCAN", "crystal": "C54", "disorientation_deg": 66.71, "energy_J_m2": 0.543, "excess_volume_A": -0.03, "work_of_separation_J_m2": 3.09, "roomiest_hole_radius_A": 1.89, "roomiest_hole_radius_in_the_bulk_A": 1.74, "repeat_in_coincidence_cells": 1, "found_by": "A search of 1,175 trials on interatomic potentials, ranked by the learned PET-MAD, varied the grains' slide, the boundary's number of atoms and its repeat, at the crystal's composition. r²SCAN relaxed the lowest candidates, and this is the lowest of those that ended soundly, or the simplest that ties with it."}, "in_the_perfect_crystal": [{"form": "in place of Si", "r²SCAN": {"site_without_the_guest": {"neighbours": "5 Si at a mean 2.66 Å and 5 Ti at a mean 2.67 Å", "Voronoi_volume_A3": 13.9}, "guest_to_neighbours_A": {"Ti": [2.64, 2.64, 2.8, 2.8, 2.84], "Si": [2.66, 2.66, 2.79, 2.85, 2.85, 3.18, 3.18, 3.2, 3.2]}, "guest_Voronoi_volume_A3": 15.2, "largest_move_of_the_host_A": 0.15, "guest_Bader_charge_e": -0.29}}], "at_the_boundary": [{"form": "in place of Si, 0.5 Å from the plane", "such_places_per_nm2": 2.74, "r²SCAN": {"site_without_the_guest": {"neighbours": "6 Si at a mean 2.68 Å and 4 Ti at a mean 2.67 Å", "Voronoi_volume_A3": 14.1}, "guest_to_neighbours_A": {"Si": [2.65, 2.66, 2.71, 2.79, 2.92, 3.01, 3.01, 3.15, 3.3], "Ti": [2.7, 2.78, 2.78, 2.79]}, "guest_Voronoi_volume_A3": 15.7, "largest_move_of_the_host_A": 0.26, "guest_Bader_charge_e": -0.16, "segregation_energy_eV": -0.11}}, {"form": "in place of Si, 0.9 Å from the plane (the roomiest site)", "such_places_per_nm2": 2.74, "r²SCAN": {"site_without_the_guest": {"neighbours": "5 Si at a mean 2.64 Å and 4 Ti at a mean 2.63 Å", "Voronoi_volume_A3": 14.2}, "guest_to_neighbours_A": {"Si": [2.63, 2.63, 2.63, 2.92, 2.96, 3.14, 3.17, 3.26], "Ti": [2.65, 2.68, 2.73, 2.95, 3.25]}, "guest_Voronoi_volume_A3": 15.8, "largest_move_of_the_host_A": 0.2, "guest_Bader_charge_e": -0.18, "segregation_energy_eV": -0.07}}, {"form": "in place of Si, 0.4 Å from the plane", "such_places_per_nm2": 2.74, "r²SCAN": {"site_without_the_guest": {"neighbours": "5 Si at a mean 2.80 Å and 6 Ti at a mean 2.63 Å", "Voronoi_volume_A3": 14.1}, "guest_to_neighbours_A": {"Ti": [2.62, 2.7, 2.76, 2.78, 2.78, 2.82], "Si": [2.74, 2.81, 2.87, 2.87, 2.88, 3.11, 3.28]}, "guest_Voronoi_volume_A3": 15.5, "largest_move_of_the_host_A": 0.22, "guest_Bader_charge_e": -0.4, "segregation_energy_eV": -0.03}}, {"form": "in place of Si, 3.3 Å from the plane", "such_places_per_nm2": 2.74, "r²SCAN": {"site_without_the_guest": {"neighbours": "5 Si at a mean 2.65 Å and 5 Ti at a mean 2.67 Å", "Voronoi_volume_A3": 13.9}, "guest_to_neighbours_A": {"Ti": [2.64, 2.66, 2.79, 2.8, 2.86], "Si": [2.64, 2.66, 2.8, 2.85, 2.88, 3.14, 3.18, 3.2, 3.23]}, "guest_Voronoi_volume_A3": 15.3, "largest_move_of_the_host_A": 0.16, "guest_Bader_charge_e": -0.3, "segregation_energy_eV": 0.01}}, {"form": "in place of Si, 1.4 Å from the plane", "such_places_per_nm2": 2.74, "r²SCAN": {"site_without_the_guest": {"neighbours": "6 Si at a mean 2.67 Å and 4 Ti at a mean 2.64 Å", "Voronoi_volume_A3": 13.8}, "guest_to_neighbours_A": {"Si": [2.59, 2.65, 2.66, 2.81, 2.91, 2.96, 3.11], "Ti": [2.73, 2.73, 2.77, 2.82]}, "guest_Voronoi_volume_A3": 15.6, "largest_move_of_the_host_A": 0.34, "guest_Bader_charge_e": -0.13, "segregation_energy_eV": 0.02}}, {"form": "in place of Si, 2.7 Å from the plane", "such_places_per_nm2": 2.74, "r²SCAN": {"site_without_the_guest": {"neighbours": "6 Si at a mean 2.72 Å and 5 Ti at a mean 2.68 Å", "Voronoi_volume_A3": 13.8}, "guest_to_neighbours_A": {"Si": [2.64, 2.65, 2.8, 2.81, 2.84, 3.07, 3.15, 3.17, 3.19], "Ti": [2.64, 2.68, 2.79, 2.8, 2.85]}, "guest_Voronoi_volume_A3": 15.1, "largest_move_of_the_host_A": 0.14, "guest_Bader_charge_e": -0.25, "segregation_energy_eV": 0.05}}, {"form": "in place of Si, 1.9 Å from the plane (the tightest site)", "such_places_per_nm2": 2.74, "r²SCAN": {"site_without_the_guest": {"neighbours": "6 Si at a mean 2.69 Å and 5 Ti at a mean 2.66 Å", "Voronoi_volume_A3": 13.6}, "guest_to_neighbours_A": {"Ti": [2.62, 2.62, 2.8, 2.8, 2.82], "Si": [2.62, 2.68, 2.78, 2.84, 2.86, 3.09, 3.23, 3.23]}, "guest_Voronoi_volume_A3": 15.2, "largest_move_of_the_host_A": 0.31, "guest_Bader_charge_e": -0.35, "segregation_energy_eV": 0.25}}], "lowest_form": {"segregation_energy_eV": {"r²SCAN": -0.11, "PBEsol": -0.15, "RPBE": -0.13}, "agreement": "The methods agree on the sign. In r²SCAN, PBEsol and RPBE the boundary binds the guest. They span 0.04 eV, or 27% of the largest."}, "cohesion": {"method": "The cell is parted at the weakest cut that was found for the clean boundary (others may be as weak) by 13 Å of vacuum, with a dipole correction, and relaxed. The change in the work of separation is the guest's energy on the faces less that in its lowest form at the boundary (Rice and Wang's measure), so a positive one strengthens it and a negative one embrittles it. This is ideal brittle parting, with no plasticity, and it matters only as far as the guest gathers there. r²SCAN relaxed 3 of the potential's forms on the faces.", "lab_check": "Too few measurements could be compared to pass or fail our changes to cohesion in conducting compounds. r²SCAN had the right sign for 0 of 2 guests that mechanical tests find to strengthen NiAl's boundaries, or for 2 of 2 with the guest left where the cut finds it. No other compound was checked.", "with_the_guest_in_its_lowest_form_on_or_just_under_either_face": {"form": "in place of Si, 0.7 Å beyond the outermost plane of a face that ends in Si and Ti", "r²SCAN": {"site_without_the_guest": {"neighbours": "4 Si at a mean 2.57 Å and 3 Ti at a mean 2.70 Å"}, "guest_off_that_site_A": 0.7, "guest_to_neighbours_A": {"Si": [2.79, 2.81, 2.83, 3.18, 3.44], "Ti": [2.9, 2.98, 3.24]}, "largest_move_of_the_host_A": 0.15, "guest_Bader_charge_e": -0.09, "change_in_work_function_eV": 0.01, "segregation_energy_eV": -1.61}, "change_in_work_of_separation_eV_per_guest": {"r²SCAN": -1.5, "PBEsol": -1.38, "RPBE": -1.46}, "at_this_coverage": {"r²SCAN": {"J_m2": -0.33, "percent_of_the_clean_work": -10.6}}, "agreement": "The methods agree on the sign. In r²SCAN, PBEsol and RPBE it lowers the work of separation of the boundary. They span 0.12 eV, or 8% of the largest."}, "with_the_guest_left_where_that_cut_finds_it": "the same form"}, "structure": {"about": "The lowest form at the boundary, relaxed in r²SCAN, in Å, from the guest outwards. The boundary is normal to z.", "cell": [[6.264, 7.484, 0.0], [-3.506, 7.484, 0.0], [0.0, 0.0, 27.433]], "atoms": "Sn 0.00 0.00 0.00; Si 2.57 -0.26 0.60; Si -2.55 -0.23 0.73; Ti 1.38 2.24 0.61; Si 0.23 -1.40 -2.31; Ti -0.88 1.17 -2.36; Ti 1.33 -2.44 0.01; Si 0.12 -1.42 2.39; Ti -1.09 1.10 2.32; Si -1.16 2.68 -0.03; Si 1.58 1.68 -1.94; Si -2.19 -1.07 -1.77; Si -1.12 -2.84 0.77; Si 1.38 0.69 2.91; Si 2.69 -1.09 -1.81; Ti -1.05 -3.48 -1.72; Si -3.28 1.65 -1.86; Ti -2.33 -1.80 2.90; Ti 2.56 -1.80 2.87; Ti 1.51 0.01 -3.98; Ti -3.58 -2.40 0.03; Si 0.20 3.24 2.86; Ti 0.32 4.02 -1.74; Ti 3.82 1.09 2.27; Si -3.52 0.70 2.98; Si 1.41 -3.80 -2.34; Si 0.26 4.65 0.75; Si -0.93 -0.39 -4.63; Ti 4.02 1.17 -2.23; Si 1.26 -3.93 2.38; Si -1.07 -0.46 4.67; Si 0.33 2.52 -4.10; Si -4.83 0.03 0.03; Si 2.64 3.56 2.38; Si 2.79 3.72 -2.29; Si -2.20 -2.47 -4.00; Ti -3.37 0.01 -3.95; Si -1.18 -4.25 2.89; Ti -0.06 -5.30 0.64; Si 1.38 -0.79 5.15; Si -2.51 -4.80 0.00; Si 2.68 -2.47 -4.01; Ti 0.22 1.68 5.18; Ti 0.23 -2.87 -4.63; Si -2.12 2.14 -4.59; Ti 0.10 -2.94 4.64; Si -2.23 2.08 4.62; Si 2.66 2.07 4.60; Si 2.78 2.15 -4.56; Si 3.81 -0.46 4.65; Si 3.96 -0.37 -4.59; Si -3.51 -0.79 5.16; Si 0.34 1.01 -6.28; Si -1.05 -4.99 -4.05; Si -2.34 -3.32 5.22; Ti 1.48 4.55 4.62; Si 1.50 -1.50 -6.33; Si 1.50 6.11 2.30; Ti 1.62 4.64 -4.60; Si -0.96 4.17 5.21; Si 1.60 6.18 -2.15; Si -0.93 -1.85 -6.84; Si -1.06 -1.92 6.86; Ti -2.10 0.62 -6.87; Ti -0.83 3.50 -6.31; Ti -2.24 0.56 6.91; Si -3.38 -1.50 -6.32; Ti 2.65 0.56 6.90; Ti 2.79 0.63 -6.85; Si 0.21 0.16 7.50; Si 1.49 3.03 6.93; Si 1.61 3.10 -6.90; Ti -2.21 -3.99 -6.29; Ti -1.17 -5.80 5.19; Ti 1.39 -2.31 7.46; Si -0.95 2.69 7.43; Si 0.23 -4.40 -6.92; Si 0.11 -4.46 6.94; Ti -3.50 -2.31 7.47; Ti 0.32 -0.51 -8.59; Si 0.32 5.57 6.85; Si -4.68 0.16 7.50; Si 0.45 5.64 -6.82; Si -0.83 1.96 -8.62; Si -1.03 -6.47 -6.25; Si -2.33 -4.80 7.44; Si 1.50 -2.99 -8.56; Si 1.61 1.63 -9.10; Si 1.49 1.56 9.16; Si -2.12 -0.90 -9.15; Si -2.20 -0.96 9.19; Si 2.77 -0.90 -9.14; Si 2.68 -0.95 9.19; Si -3.38 -2.99 -8.55; Ti -4.56 -0.51 -8.58; Si 0.25 -1.31 9.68; Ti -0.94 -3.38 -9.13; Si -3.27 1.63 -9.11; Ti -1.05 -3.44 9.16; Ti -0.95 1.19 9.78; Si -3.40 1.56 9.16; Ti 0.33 4.04 9.15; Ti 0.44 4.11 -9.12; Si -2.21 -5.52 -8.61; Si 1.39 -3.83 9.75; Ti 3.93 1.19 9.78; Si 2.76 3.66 9.75; Si -0.86 0.47 -10.82; Si 0.34 -2.06 -10.88; Ti -2.02 2.96 -10.88; Si 4.02 0.47 -10.81; Ti 1.59 0.08 -11.48; Si 1.63 6.17 9.68; Ti 1.44 0.02 11.53; Ti 2.87 2.96 -10.88; Si 0.41 2.54 -11.44; Si -2.10 -2.40 -11.37; Si 0.34 2.47 11.58; Si -1.01 -0.46 11.80; Si -2.22 -2.52 11.45; Ti -3.30 0.08 -11.48; Si 2.79 -2.39 -11.37; Si 2.66 -2.52 11.45; Ti -3.44 0.02 11.53; Si 1.72 5.42 -10.88; Si -2.13 2.28 11.91; Ti 0.24 -2.84 11.99; Si 3.88 -0.46 11.80; Si 2.75 2.27 11.91; Si -0.97 -4.95 -11.44; Si -1.04 -5.01 11.58; Ti 1.62 4.65 11.99; Ti -0.81 -1.03 -13.14; Si -1.97 1.36 -13.17; Si 0.28 -3.50 -12.97; Si 2.92 1.36 -13.17; Si 1.66 3.98 -12.97; Si 0.43 1.16 -13.65; Si 1.67 -1.54 -13.69; Si -3.21 -1.54 -13.69; Ti -0.77 3.55 -13.69; Ti -2.15 -3.93 -13.69; Ti 0.57 6.46 -13.14; Si -0.95 -6.32 -13.65"}, "run_times": ["relaxations with the learned potential PET-MAD, which propose the guest's sites, 3 runs (96 to 144 atoms): 73 to 227 s each on 16 vCPUs (AMD EPYC, Intel Xeon).", "r²SCAN relaxation, 19 runs (96 to 144 atoms): 70 to 387 s each on 8 vCPUs (AMD EPYC, AMD EPYC 9755, Intel Xeon, Intel Xeon 6975P-C).", "r²SCAN single point, with a search for lower electronic states, in the DFT code, 2 runs (96 atoms): 284 to 349 s each on 8 vCPUs (AMD EPYC, Intel Xeon).", "PBEsol stresses of the perfect crystal, for its lattice, in the DFT code (6 atoms): 76 s on 16 vCPUs (AMD EPYC).", "PBEsol single point, with a search for lower electronic states, in the DFT code, 2 runs (96 atoms): 149 to 220 s each on 8 vCPUs (AMD EPYC, AMD EPYC 9755).", "RPBE stresses of the perfect crystal, for its lattice, in the DFT code (6 atoms): 59 s on 16 vCPUs (AMD EPYC).", "RPBE single point, with a search for lower electronic states, in the DFT code, 2 runs (96 atoms): 164 to 166 s each on 8 vCPUs (AMD EPYC 9755, Intel Xeon).", "r²SCAN single point, with a search for lower electronic states, in the DFT code, 2 runs (144 atoms): 28 to 53 s each on one H200.", "r²SCAN single point, with a search for lower electronic states, in the DFT code, 9 runs (144 atoms): 283 to 1,053 s each on 16 vCPUs (AMD EPYC, AMD EPYC 9755, Intel Xeon, Intel Xeon 6975P-C, Intel Xeon Platinum 8488C).", "PBEsol single point, with a search for lower electronic states, in the DFT code (144 atoms): 253 s on 16 vCPUs (AMD EPYC 9755).", "PBEsol single point, with a search for lower electronic states, in the DFT code (144 atoms): 16 s on one H200.", "RPBE single point, with a search for lower electronic states, in the DFT code (144 atoms): 521 s on 16 vCPUs (Intel Xeon Platinum 8259CL).", "RPBE single point, with a search for lower electronic states, in the DFT code, 2 runs (144 atoms): 17 to 21 s each on one H200.", "PBEsol single point, with a search for lower electronic states, in the DFT code, 2 runs (144 atoms): 21 to 26 s each on one H100.", "RPBE single point, with a search for lower electronic states, in the DFT code (144 atoms): 28 s on one H100."]}